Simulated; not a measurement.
{"formula": "C9H22ClNO6", "space_group": "P-1", "property": "band gap", "method": {"name": "HSE06, without phonons or spin–orbit coupling, but for the values that name the coupling", "program": "dft", "known_error": "In our tests on crystals of molecules or rare-gas atoms, HSE06's gap was 2 to 4.6 eV narrower than our G₀W₀'s and 3.8 narrower than one measured band gap, though 0.3 above one edge of absorption."}, "values": {"band_gap_eV": 7.43, "gap_type": "direct", "valence_top_at": "Γ", "conduction_bottom_at": "Γ", "least_direct_gap_eV": 7.43, "band_gap_with_spin_orbit_eV": 7.43}, "structure": {"cell": {"a": 6.833, "b": 8.126, "c": 10.988, "alpha": 91.97, "beta": 102.68, "gamma": 90.72}, "sites": [["C", "2i", 0.0392, 0.4973, 0.2413], ["C", "2i", 0.0791, 0.8605, 0.6271], ["C", "2i", 0.0983, 0.2128, 0.1472], ["C", "2i", 0.1069, 0.2466, 0.3819], ["C", "2i", 0.1143, 0.8092, 0.9278], ["C", "2i", 0.167, 0.6197, 0.3344], ["C", "2i", 0.1813, 0.4882, 0.7581], ["C", "2i", 0.2447, 0.2664, 0.0691], ["C", "2i", 0.3, 0.1539, 0.4308], ["H", "2i", 0.0553, 0.527, 0.1478], ["H", "2i", 0.0919, 0.8768, 0.5303], ["H", "2i", 0.1001, 0.3484, 0.4478], ["H", "2i", 0.117, 0.9215, 0.9864], ["H", "2i", 0.1131, 0.7435, 0.312], ["H", "2i", 0.1443, 0.0929, 0.184], ["H", "2i", 0.1538, 0.5971, 0.4296], ["H", "2i", 0.196, 0.0576, 0.7239], ["H", "2i", 0.2144, 0.798, 0.673], ["H", "2i", 0.219, 0.8311, 0.8678], ["H", "2i", 0.225, 0.367, 0.7952], ["H", "2i", 0.2161, 0.3907, 0.0359], ["H", "2i", 0.2272, 0.1824, -0.013], ["H", "2i", 0.2828, 0.3529, 0.2808], ["H", "2i", 0.2725, 0.5797, 0.8209], ["H", "2i", 0.3008, 0.7088, 0.0588], ["H", "2i", 0.2947, 0.1101, 0.5232], ["H", "2i", 0.3128, 0.0469, 0.3703], ["H", "2i", 0.3562, 0.5245, 0.6434], ["H", "2i", 0.4098, 0.6957, 0.2794], ["H", "2i", 0.4732, 0.152, 0.1619], ["H", "2i", 0.5064, 0.3127, 0.5186], ["O", "2i", 0.0604, 0.0158, 0.6871], ["O", "2i", 0.1732, 0.6737, 0.0046], ["O", "2i", 0.2152, 0.4976, 0.6349], ["O", "2i", 0.3748, 0.6077, 0.3309], ["O", "2i", 0.4432, 0.2668, 0.1423], ["O", "2i", 0.4707, 0.2575, 0.4359], ["N", "2i", 0.1293, 0.3275, 0.2625], ["Cl", "2i", 0.4991, 0.8893, 0.1876]], "relaxed_in": "r²SCAN+rVV10", "starting_structure": "a measured one from the Crystallography Open Database"}, "ground_state": {"method": "r²SCAN+rVV10", "program": "dft", "energy_above_hull_meV_per_atom": 185, "band_gap_eV": 6.15, "magnetic_order": "none"}, "notes_on_the_results": {"notes": ["Spin–orbit coupling doesn't change the gap in r²SCAN on this structure, and so is taken not to change HSE06's."]}, "run_times": {"this_property": ["HSE06 single point with band energies (78 atoms, 12 k-points, bands at 7 k-points): 71 s on 16 vCPUs (Intel Xeon).", "r²SCAN single point, 2 runs (78 atoms): 6 s (18 k-points) and 13 s (72 k-points) on 16 vCPUs (AMD EPYC).", "r²SCAN single point with band energies, 2 runs (78 atoms, 18 k-points): 23 s (bands at 29 k-points) and 68 s (bands at 95 k-points) on 16 vCPUs (Intel Xeon).", "r²SCAN+SOC single point with band energies (78 atoms, 18 k-points, with a search for the band edges over many further k-points): 24 s on 16 vCPUs (AMD EPYC).", "Together these used 55 vCPU-minutes.", "Of these, the runs added for a study of the band edges with spin–orbit coupling (methods run: r²SCAN, r²SCAN+SOC) used 36 vCPU-minutes.", "A calculation may also rest on runs that weren't added for it."]}}